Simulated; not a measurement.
{"material": "amorphous Hf₅₇Si₂₄Mg₁₉ oxide", "family": "amorphous high-κ oxides", "design": {"base": "Hf", "second": "Si", "second_percent": 24, "third": "Mg", "third_percent": 19, "fourth": null, "fourth_percent": 0, "nitrogen": 0}, "nominal_atomic_percent": {"Hf": 20.28, "Mg": 6.76, "O": 64.41, "Si": 8.54}, "method": "One cell of this glass, which learned potentials quenched from the melt and DFT then relaxed. One cell's values scatter about the glass's. Springs kept the hot anions from pairing. So fast a quench leaves more disorder than a real glass has, and the composition may really crystallise or unmix. VASP then calculated the cells in r²SCAN+rVV10 at one k-point, without spin. A learned potential proposes how the ions follow a strain or a field, and directions in which it slides are pinned. That can leave one cell's modulus a fifth too high. The moduli are Voigt's averages, an upper bound. Neighbours are counted within 1.32 times the cation's usual distance to its three nearest anions, and their means are over the cations. The mean bond length averages each kind of bond's median. The formation energy is from the elements' crystals and molecules, with no correction. The electrons' responses are plain r²SCAN's. The spectrum is of independent electrons on a finer mesh, with the empty bands raised by HSE06's shift. Tauc's line is fitted where α is 30,000 to 200,000 per cm, and no gap is given where it ends well below the cells' lowest transitions. The index is at 633 nm, from ε∞ in a finite field, with that spectrum's dispersion.", "check_against_measurements": {"summary": "Against measurements on dense films and bulk glasses of oxides and oxynitrides, this method's mean error, and its root-mean-square error in a change, were: density 1% low and 5% (45 cases); Young's modulus 18% low and 21% (29 cases); index 1% high and 3% (34 cases); dielectric constant κ 3% low and 37% (76 cases); Tauc gap 13% low and 23% (31 cases, and 1 with no value). Over amorphous materials of all sorts, they were 1% high and 2% for 50 bond lengths, and 1% high and 13% for 53 coordination numbers. No formation energy or thermal conductivity was compared.", "properties": {"density": {"bar": "met", "least_change_taken_as_resolved": "12%"}, "Young's modulus": {"bar": "missed, with an error in a change of 21% (23% among films), against a bar of 11% and 64% for predicting no change", "least_change_taken_as_resolved": "26%"}, "refractive index": {"bar": "missed, with an error in a change of 4.1% among films, against a bar of 3.5% and 19% for predicting no change", "least_change_taken_as_resolved": "7%"}, "dielectric constant κ": {"bar": "missed, with an error in a change of 37% (45% among films), against a bar of 15% and 90% for predicting no change", "least_change_taken_as_resolved": "57%"}, "Tauc gap": {"bar": "missed, with an error in a change of 23%, against a bar of 9% and 39% for predicting no change", "least_change_taken_as_resolved": "26%"}, "mean bond length": {"bar": "missed, with an error in a change of 2.7% among films, against a bar of 2% and 22% for predicting no change", "least_change_taken_as_resolved": "4%"}, "mean coordination number": {"bar": "missed, with an error in a change of 13% (15% among films), against a bar of 10% and 69% for predicting no change", "least_change_taken_as_resolved": "17%"}}}, "atoms_in_the_cell": {"Hf": 20, "Mg": 7, "O": 63, "Si": 8}, "density_g_per_cm3": 6.952, "youngs_modulus_gpa": 151.362, "mean_coordination": 5.629, "mean_bond_length_angstrom": 2.016, "formation_energy_ev_per_atom": -3.431, "static_dielectric_constant": 13.442, "refractive_index": 1.904, "tauc_gap_ev": 5.904, "bulk_modulus_gpa": 123.978, "shear_modulus_gpa": 58.372, "electronic_dielectric_constant": 3.538, "hse06_gap_between_levels_at_gamma_ev": 5.792, "failures": [], "structure_from_the_learned_potential": {"cubic_cell_side_angstrom": 10.594, "positions_angstrom": {"Hf": [[4.409, 4.632, 2.464], [6.222, 7.068, 4.275], [8.926, 8.196, 2.53], [6.736, 9.428, 7.389], [5.335, 9.499, 2.351], [10.443, 1.411, 9.825], [3.981, 4.044, 5.924], [0.789, 6.215, 1.913], [4.589, 0.094, 9.71], [4.756, 4.461, 9.325], [1.309, 9.592, 2.42], [8.908, 1.374, 2.103], [9.906, 6.92, 7.555], [4.214, 7.562, 8.123], [7.13, 2.18, 7.75], [7.808, 4.901, 1.806], [3.452, 7.604, 0.62], [1.096, 8.918, 9.572], [3.634, 1.548, 2.876], [5.952, 1.806, 4.78]], "Mg": [[6.692, 7.377, 10.246], [10.115, 3.69, 7.388], [6.037, 2.185, 0.925], [8.297, 4.443, 9.46], [0.972, 2.793, 2.635], [6.704, 5.68, 7.394], [4.213, 9.235, 5.134]], "O": [[10.073, 5.354, 5.584], [8.267, 0.368, 7.831], [2.986, 1.314, 9.487], [6.032, 8.435, 5.778], [8.84, 0.511, 10.586], [0.75, 4.708, 3.327], [10.11, 2.06, 3.74], [4.543, 5.237, 4.424], [7.841, 2.959, 1.247], [5.064, 3.917, 0.595], [7.502, 5.672, 0.021], [4.574, 0.733, 1.158], [3.247, 7.987, 6.394], [9.0, 2.732, 8.881], [6.303, 0.683, 6.443], [2.99, 6.017, 1.786], [4.88, 0.161, 3.953], [9.738, 10.095, 2.461], [7.178, 5.61, 5.569], [2.571, 4.116, 9.586], [2.877, 3.31, 2.374], [3.761, 3.083, 7.785], [8.492, 4.35, 3.67], [1.787, 0.909, 2.843], [1.362, 7.954, 0.816], [4.693, 6.387, 9.938], [0.598, 5.257, 0.158], [0.299, 7.881, 3.046], [4.559, 5.595, 7.399], [2.326, 6.778, 9.265], [0.973, 2.478, 8.34], [0.613, 5.266, 8.062], [9.348, 6.274, 1.817], [7.029, 0.211, 1.524], [6.312, 7.5, 8.243], [8.179, 8.53, 0.605], [0.857, 10.411, 0.233], [10.196, 7.676, 9.279], [0.133, 10.331, 8.289], [3.891, 2.322, 4.849], [1.765, 6.553, 4.775], [3.231, 9.24, 1.887], [1.892, 4.124, 5.739], [2.111, 9.225, 4.471], [4.765, 9.632, 7.902], [8.784, 8.697, 7.065], [10.48, 2.259, 1.041], [4.628, 8.029, 3.586], [5.994, 3.208, 6.197], [6.676, 9.805, 9.575], [6.196, 5.809, 2.521], [5.855, 1.647, 9.305], [5.307, 8.478, 0.63], [6.55, 4.05, 8.583], [9.833, 0.237, 5.71], [5.503, 2.745, 2.899], [7.018, 8.614, 3.099], [8.488, 7.009, 4.191], [8.857, 2.629, 6.195], [3.187, 8.978, 9.584], [8.629, 5.457, 7.838], [0.684, 8.08, 6.59], [7.853, 1.279, 4.069]], "Si": [[8.587, 5.48, 4.774], [1.468, 5.389, 9.417], [9.207, 1.594, 4.999], [7.681, 10.017, 0.218], [2.526, 2.642, 8.721], [1.86, 8.004, 5.503], [1.015, 5.137, 4.873], [9.535, 10.176, 7.173]]}}, "structure_relaxed_by_dft": {"cubic_cell_side_angstrom": 10.59, "positions_angstrom": {"Hf": [[4.403, 4.634, 2.48], [6.216, 7.072, 4.264], [8.922, 8.181, 2.524], [6.738, 9.432, 7.375], [5.337, 9.521, 2.345], [10.461, 1.407, 9.829], [3.982, 4.045, 5.943], [0.799, 6.214, 1.911], [4.609, 0.037, 9.755], [4.751, 4.48, 9.34], [1.297, 9.597, 2.404], [8.903, 1.371, 2.094], [9.888, 6.904, 7.541], [4.217, 7.569, 8.118], [7.112, 2.178, 7.777], [7.793, 4.899, 1.795], [3.446, 7.618, 0.625], [1.091, 8.898, 9.553], [3.625, 1.552, 2.892], [5.951, 1.818, 4.793]], "Mg": [[6.674, 7.389, 10.233], [10.108, 3.668, 7.393], [6.024, 2.189, 0.924], [8.296, 4.443, 9.458], [0.97, 2.786, 2.637], [6.695, 5.664, 7.389], [4.196, 9.226, 5.105]], "O": [[10.069, 5.352, 5.58], [8.265, 0.372, 7.806], [3.004, 1.294, 9.513], [6.007, 8.44, 5.764], [8.857, 0.511, 10.582], [0.746, 4.701, 3.324], [10.1, 2.062, 3.731], [4.534, 5.243, 4.439], [7.837, 2.955, 1.243], [5.072, 3.94, 0.613], [7.492, 5.682, 0.017], [4.576, 0.748, 1.189], [3.25, 7.984, 6.389], [8.993, 2.72, 8.879], [6.287, 0.693, 6.457], [2.99, 6.021, 1.789], [4.885, 0.165, 3.951], [9.727, 10.085, 2.449], [7.161, 5.618, 5.558], [2.581, 4.106, 9.585], [2.872, 3.315, 2.39], [3.78, 3.065, 7.794], [8.473, 4.355, 3.661], [1.778, 0.909, 2.85], [1.369, 7.943, 0.806], [4.705, 6.422, 9.957], [0.604, 5.246, 0.161], [0.308, 7.878, 3.03], [4.552, 5.586, 7.417], [2.329, 6.765, 9.258], [0.989, 2.466, 8.343], [0.61, 5.248, 8.055], [9.343, 6.261, 1.823], [7.03, 0.212, 1.509], [6.315, 7.49, 8.228], [8.17, 8.52, 0.605], [0.858, 10.391, 0.234], [10.187, 7.649, 9.271], [0.132, 10.319, 8.284], [3.9, 2.323, 4.866], [1.755, 6.553, 4.768], [3.226, 9.253, 1.883], [1.898, 4.12, 5.736], [2.112, 9.22, 4.469], [4.775, 9.619, 7.923], [8.778, 8.686, 7.06], [10.49, 2.259, 1.042], [4.619, 8.025, 3.551], [5.993, 3.222, 6.208], [6.72, 9.808, 9.533], [6.183, 5.815, 2.512], [5.859, 1.625, 9.336], [5.279, 8.608, 0.542], [6.538, 4.047, 8.601], [9.828, 0.23, 5.696], [5.497, 2.755, 2.908], [7.007, 8.595, 3.067], [8.492, 7.019, 4.204], [8.854, 2.629, 6.186], [3.166, 8.969, 9.567], [8.622, 5.427, 7.815], [0.686, 8.072, 6.603], [7.843, 1.273, 4.06]], "Si": [[8.58, 5.479, 4.773], [1.471, 5.375, 9.409], [9.199, 1.592, 4.991], [7.696, 10.014, 0.203], [2.547, 2.615, 8.732], [1.859, 8.001, 5.505], [1.013, 5.131, 4.869], [9.535, 10.168, 7.163]]}}, "run_times": ["melt and quench on the learned potential PET-MAD-S 1.6 (with VASP's single points, to correct its pressure), 6 runs (98 to 101 atoms): 4,608 to 4,715 s each on 4 vCPUs (AMD EPYC).", "r²SCAN+rVV10 relaxation in VASP, 6 runs (98 to 101 atoms): 288 to 470 s each on 16 vCPUs (AMD EPYC, Intel Xeon).", "r²SCAN response to a field in VASP, 4 runs (98 to 101 atoms): 1,195 to 1,464 s each on 16 vCPUs (AMD EPYC).", "r²SCAN+rVV10 force constants in VASP, 4 runs (98 to 101 atoms): 460 to 726 s each on 16 vCPUs (AMD EPYC, Intel Xeon).", "r²SCAN+rVV10 elastic constants in VASP, 6 runs (98 to 101 atoms): 658 to 1,280 s each on 16 vCPUs (AMD EPYC, Intel Xeon).", "HSE06 levels in VASP, 4 runs (98 to 101 atoms): 162 to 203 s each on 16 vCPUs (AMD EPYC).", "r²SCAN optical spectrum in VASP, 4 runs (98 to 101 atoms): 353 to 685 s each on 16 vCPUs (AMD EPYC, Intel Xeon).", "r²SCAN response to a field in VASP (again, by damped steps, as the Born charges had missed their sum rule) (98 atoms): 2,490 s on 16 vCPUs (AMD EPYC)."]}